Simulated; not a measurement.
{"formula": "K3LiSi4", "space_group": "Pnma", "property": "refractive index and optical absorption", "method": {"name": "r²SCAN by independent particles, moved to HSE06's gap, without excitons, local fields, phonons or spin–orbit coupling", "program": "dft", "known_error": "In our tests on 54 crystals with direct gaps over 1.2 eV, it missed the refractive index measured below the gap by 3% on average, while Abbe numbers were about a quarter too high, and absorption near the edge was often only half the measured."}, "notes": ["The onsets share the error of HSE06's gap. In our tests on 150 semiconductors to which it gave 1 to 4 eV, HSE06 missed the measured gap by 0.3 eV on average, and was up to about 1 eV too narrow in ionic ones.", "The remaining notes are on the crystal's structure and ground state.", "The gap in r²SCAN is typically 20 to 30% too narrow, by our tests."], "structure": {"cell": {"a": 7.636, "b": 9.715, "c": 12.281}, "sites": [["K", "4c", 0.1529, 0.25, 0.4006], ["K", "8d", 0.1559, 0.054, 0.6933], ["Li", "4a", 0, 0, 0], ["Si", "4c", 0.0124, 0.25, 0.916], ["Si", "4c", 0.1387, 0.25, 0.0982], ["Si", "8d", 0.2162, 0.6285, 0.4507]], "relaxed_in": "r²SCAN", "starting_structure": "a calculated one from the Materials Project"}, "values": {"refractive_index_at_long_wavelengths": 2.7, "electronic_permittivity": 7.29, "refractive_index_at_589_nm": 3.37, "refractive_index_at_589_nm_by_polarisation": {"along a": 3.33, "along b": 3.59, "along c": 3.16}, "birefringence_at_long_wavelengths": 0.127, "birefringence_at_589_nm": 0.426, "abbe_number": null, "onset_of_direct_absorption_at_1_per_μm_eV": 2.24, "onset_above_band_gap_eV": 0.1, "onset_of_direct_absorption_at_10_per_μm_eV": 2.43, "direct_absorption_at_589_nm_per_μm": 0, "efficiency_of_an_ideal_solar_cell_0.5_μm_thick_by_direct_absorption_percent": 17.5}, "ground_state": {"method": "r²SCAN", "program": "dft", "energy_above_hull_meV_per_atom": 4, "magnetic_order": "none"}, "notes_on_the_results": {"notes": ["Every transition is moved up by 0.20 eV, which makes the least direct gap 2.15 eV, as in HSE06. That is also its band gap.", "The transition across r²SCAN's least direct gap, at Γ, is weak: its Kane energy 2|p|²/m is 0.62 eV, as a mean over polarisations (0.00 along a, 1.9 along b and 0.00 along c). That is summed over the 2 transitions within about 0.03 eV of the lowest. The first transition at that point whose mean Kane energy is 1 eV or more lies 0.37 eV higher.", "Some polarisation reaches 1 per μm at 2.19 eV, and at 2.30 eV all of them do, a spread of 0.10 eV. By axis, it is first reached at 2.24 eV along a, 2.19 eV along b and 2.30 eV along c.", "Up to 9 eV, the mean ε₂, smoothed, has a peak of 15 at 3.2 eV.", "The mean index rises by 0.5815 from 656 to 486 nm, for an Abbe number of 4.1, which doesn't count, since the crystal absorbs at or near those wavelengths.", "Sunlight (AM1.5G) offers 11.6 mA/cm² above the band gap of 2.14 eV, of which a film 500 nm thick on a mirror, with no reflection at its front, absorbs 10.3. With only the radiative loss of a perfect absorber with that gap, a film's efficiency would be 17.5%."]}, "run_times": {"this_property": ["HSE06 single point with band energies (32 atoms, 12 k-points, bands at 9 k-points): 48 s on 32 vCPUs (AMD EPYC).", "r²SCAN single point with independent-particle optics, 2 runs (32 atoms, 24 k-points): 22 s (1 k-point for the optics, 59 empty bands) and 5.1 min (161 empty bands) on 16 vCPUs (AMD EPYC).", "Together these used 1.9 vCPU-hours."]}}